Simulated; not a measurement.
{"formula": "Ba3Ga2Sn4", "space_group": "C2/m", "property": "plasma frequency and Fermi velocity", "method": {"name": "r²SCAN", "program": "The DFT code and BoltzTraP2 26.3.1", "known_error": "In our tests on 28 metals, its plasma frequencies missed the measured ones by 13% in the median and were mostly too high, most of all in the magnets Fe and FeSn, at 1.7 and 2.6 times the measured."}, "notes": ["BoltzTraP2 interpolated the bands from 4685 irreducible k-points. The sums over the Fermi surface are at 300 K, without spin–orbit coupling. The plasma frequency is Drude's, unscreened. All electrons are taken to have one mean free path λ, which isn't calculated. Correlations that make electrons heavier are left out."], "caution": "Some of these results are doubtful; see the notes after them.", "structure": {"cell": {"a": 13.557, "b": 4.668, "c": 9.726, "beta": 108.8}, "sites": [["Ba", "2a", 0, 0, 0], ["Ba", "4i", 0.3862, 0, 0.3223], ["Ga", "4i", 0.2923, 0, 0.657], ["Sn", "4i", 0.1139, 0, 0.3924], ["Sn", "4i", 0.294, 0, 0.9466]], "relaxed_in": "r²SCAN", "starting_structure": "a calculated one from the Alexandria database"}, "values": {"plasma_frequency_eV": 1.31, "rms_fermi_velocity_1e5_m_per_s": 4.14, "resistivity_times_mean_free_path_1e-16_ohm_m2": 123, "lowest_plasma_frequency_eV": 1.16, "highest_plasma_frequency_eV": 1.39, "resistivity_times_mean_free_path_along_best_axis_1e-16_ohm_m2": 108, "resistivity_times_mean_free_path_along_worst_axis_1e-16_ohm_m2": 152}, "ground_state": {"method": "r²SCAN", "program": "dft", "energy_above_hull_meV_per_atom": 28, "magnetic_order": "none"}, "notes_on_the_results": {"notes": ["The plasma frequency is 1.39 eV at 10° from [10−1], 1.38 along b and 1.16 at 10° from [101], with a root mean square of 1.31. On their own k-mesh, these sums have 0.12 states per eV and atom at the Fermi level.", "The resistivity times λ is 108 × 10⁻¹⁶ Ω m² at 12° from [10−1], 115 along b and 152 at 7° from [101], with a harmonic mean of 123.", "In this method it has few carriers, whose number rests on a slight overlap of the bands, so these figures are only rough.", "The remaining notes are on the crystal's structure and ground state.", "Another structure of this formula, one from Alexandria in space group C2/m too but with its atoms arranged differently, lies 13 meV per atom below the crystal."]}, "run_times": {"this_property": ["r²SCAN single point with band energies, 10 runs (9 atoms, 144 k-points): from 12 s (bands at 209 k-points) to 73 s (bands at 2,343 k-points) on 16 vCPUs, summing to 5.2 min.", "BoltzTraP2, band interpolation and Boltzmann transport, 4 runs (9 atoms, 5 bands): from 3 s (72 irreducible k-points) to 13 s (1,602 irreducible k-points) on 4 vCPUs (AMD EPYC), summing to 23 s.", "BoltzTraP2, band interpolation and Boltzmann transport (9 atoms, 5 bands, 4,685 irreducible k-points): 67 s on 32 vCPUs (AMD EPYC).", "Together these used 2.0 vCPU-hours."]}}